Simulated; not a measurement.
{"material": "amorphous SiO₂/largely crystalline HfO₂ with an oxide layer of 75% Ca and 25% La", "family": "dipole layers between amorphous silica and largely crystalline hafnia", "design": {"dopant": "La", "codopant": "Ca", "share": 75}, "added_cations_1e14_per_cm2": {"Ca": 5.44, "La": 1.81}, "method": "Learned potentials made this structure. NEP89 quenched the two films, and PET-MAD relaxed them, and then, with every mass set to 25 u, melted the middle of the stack at 5000 K, held it at 3200 K for 4.5 ps, cooled it to 1400 K in 9 ps and then to 100 K, and relaxed it. r²SCAN at 500 eV (PAW, Γ point, dipole correction) then relaxed it for up to 12 steps, towards 0.12 eV/Å. Atoms tagged 0 stayed where the potentials put them, and those tagged 2 moved as one body. The undoped stacks' and crystalline oxides' values were calculated beforehand in the DFT code, with the same PAW files. A threshold shift is the vacuum step of a blank, which is the same stack with a layer of HfO₂, less this stack's.", "check_against_measurements": "This method missed its check: for six elements, differences between mean shifts were 0.32 V off, where 0.25 was allowed and predicting no change gives 0.44. That supports a large change's direction, and not its size. The other quantities are unchecked. No measured shift was compared for Ca.", "limits": "There is no silicon channel, gate metal or fixed charge, and the layer was put at the interface by hand. The potentials have no explicit long-range electrostatics. PET-MAD's energies favour large dipoles more than r²SCAN's do, so it probably exaggerates differences between layers. The slab's free faces can set its gap. The melt's height is fixed by an assumed volume for each oxide, which the added thickness mostly repeats.", "note": "This is one small glass. Its step scatters from glass to glass by 0.6 to 1.2 V, depending on the layer, so only the mean of many is a prediction. A state's shares are as the DFT code divides it among the atoms, and another division would give other shares.", "zero_of_the_shifts": "The blank only adds HfO₂ to HfO₂, which should shift nothing, yet its vacuum step lies 0.26 ± 0.05 V from that of the stack with no layer, for an unknown cause. So the zero of these shifts is unsure by about that much, and those from the blank were mostly more negative than the measured ones.", "threshold_shift_of_all_cells_V": {"mean": -0.811, "standard_error": 0.077, "cells": 128, "mean_from_the_stack_with_no_layer": -0.547}, "r2SCAN": {"vacuum_step_hafnia_less_silica_eV": 0.382, "slab_gap_eV": 3.937, "highest_filled_state_shares": {"Si": 0.0, "O": 0.94, "Hf": 0.06, "La": 0.0, "Ca": 0.0}, "lowest_empty_state_shares": {"Si": 0.04, "O": 0.52, "Hf": 0.26, "La": 0.11, "Ca": 0.06}, "threshold_shift_V": -0.778, "largest_force_left_eV_per_angstrom": 0.097, "dopants": {"Ca": {"effective_coordination_number": 5.32, "oxygen_bond_angstrom": 2.401, "share_of_its_oxygens_on_Si": 0.72, "share_of_its_oxygens_on_Hf": 0.48}, "La": {"effective_coordination_number": 5.01, "oxygen_bond_angstrom": 2.419, "share_of_its_oxygens_on_Si": 0.75, "share_of_its_oxygens_on_Hf": 0.33}}, "Si_O_Si_bridges": 38, "oxygens_on_one_Si": 20, "O_O_bonds": 0}, "structure_from_the_learned_potentials": {"cell_angstrom": [10.5, 10.5, 30.0], "elements": "Si O O Si Si Si Si O O Si Si O Si O O O O O O Si O O Si O O O O Si O Si O Si O O O O O O Si O O O Si O Si O Si Si O Si O Si Si O O Si O O O O O O O Si O Si O O O O O O O O O O Hf O O O O O O Hf Hf O Hf Hf Hf Hf O Hf O O Hf Hf Hf O O O O O O Hf Hf O O O O O O O Hf O O Hf O O O O O Hf O Hf O O O O O O O Hf O Hf O Hf Hf O O O Hf O Hf Hf O O La Ca O Ca O O Ca Ca O Ca Ca O O La O", "tags": "11100111110010101000110110011010100010101011100001110010100110110111010111121121121111111211121121112122112111212211122121112212122112112111221111111111111111111", "positions_angstrom": [[5.087, 8.318, 17.292], [4.13, 4.051, 10.931], [4.744, 7.406, 18.604], [3.596, 3.694, 6.7], [5.059, 10.08, 8.52], [8.09, 2.51, 13.443], [0.634, 3.3, 12.708], [6.874, 3.553, 13.074], [0.007, 8.034, 11.01], [9.609, 9.241, 13.787], [6.963, 6.134, 8.287], [6.933, 4.547, 8.578], [2.584, 7.754, 15.305], [4.485, 0.013, 5.309], [3.69, 0.444, 12.114], [4.47, 0.942, 7.823], [2.601, 6.249, 14.698], [0.477, 1.61, 7.966], [4.698, 9.013, 7.372], [1.615, 8.083, 7.158], [1.566, 2.13, 12.044], [10.268, 5.782, 9.437], [4.222, 6.594, 6.652], [7.914, 9.291, 13.957], [8.126, 3.881, 10.74], [10.227, 4.294, 7.309], [6.672, 10.283, 8.686], [4.415, 9.529, 11.572], [1.596, 10.227, 10.862], [5.058, 1.201, 6.306], [0.461, 4.545, 11.655], [3.952, 9.093, 5.908], [9.856, 10.41, 9.753], [4.401, 7.62, 5.372], [2.312, 8.982, 5.949], [0.42, 6.954, 7.086], [9.632, 2.754, 13.032], [8.428, 6.353, 7.584], [4.267, 3.033, 9.688], [5.656, 6.439, 7.395], [7.443, 6.473, 19.173], [4.059, 3.789, 8.247], [6.753, 10.296, 13.381], [3.208, 1.802, 9.996], [7.291, 3.282, 9.549], [4.502, 2.638, 5.856], [7.608, 0.792, 7.787], [0.862, 3.185, 7.784], [8.03, 2.126, 8.658], [6.216, 5.075, 13.394], [10.04, 10.084, 15.121], [1.06, 5.05, 10.194], [9.959, 5.845, 7.825], [2.048, 3.235, 6.683], [8.1, 2.5, 15.082], [10.395, 0.1, 8.22], [6.829, 6.932, 9.662], [1.39, 3.783, 9.21], [3.802, 5.15, 6.051], [9.992, 10.109, 12.461], [4.461, 9.641, 9.936], [8.996, 0.065, 7.358], [1.297, 3.744, 14.105], [2.42, 1.053, 11.2], [0.916, 9.347, 7.959], [0.046, 9.612, 10.987], [5.817, 2.52, 9.884], [6.371, 6.061, 12.167], [6.688, 1.162, 6.471], [2.218, 6.073, 10.55], [2.917, 7.122, 7.567], [9.936, 7.682, 13.839], [3.94, 1.77, 17.913], [9.394, 0.784, 17.373], [4.717, 9.82, 17.908], [6.824, 0.308, 24.691], [1.084, 4.601, 18.392], [9.93, 3.812, 17.637], [8.754, 6.084, 23.051], [1.944, 9.324, 18.425], [3.733, 10.237, 20.503], [10.018, 4.044, 22.309], [7.216, 2.783, 17.816], [8.384, 4.544, 18.902], [2.65, 7.723, 19.456], [6.381, 6.116, 21.87], [8.374, 1.2, 18.981], [5.59, 6.186, 20.055], [0.224, 2.427, 21.331], [5.352, 5.885, 23.56], [9.144, 7.663, 20.896], [5.675, 2.365, 21.772], [2.032, 3.847, 16.779], [3.664, 9.476, 23.519], [5.675, 10.126, 19.88], [10.432, 6.035, 21.68], [7.69, 7.663, 22.344], [7.94, 5.256, 17.047], [10.019, 5.43, 19.712], [3.615, 2.355, 14.587], [6.736, 4.886, 24.534], [3.95, 8.045, 16.178], [0.456, 7.585, 22.815], [5.584, 9.927, 23.5], [2.605, 0.649, 18.873], [1.92, 6.348, 18.355], [7.498, 2.751, 22.601], [4.064, 4.837, 19.652], [5.033, 4.058, 16.751], [1.513, 3.557, 20.025], [2.076, 2.548, 22.435], [4.056, 2.453, 20.53], [2.828, 0.619, 22.263], [6.15, 7.955, 23.671], [9.292, 10.084, 19.962], [8.271, 8.336, 19.149], [9.159, 2.701, 20.013], [6.469, 0.34, 21.883], [4.71, 4.171, 22.537], [6.558, 8.198, 16.68], [3.598, 6.616, 24.062], [3.0, 4.11, 21.392], [9.277, 8.396, 17.437], [0.374, 9.583, 16.964], [8.633, 9.342, 22.962], [9.977, 0.876, 22.406], [3.842, 7.331, 21.16], [8.989, 2.472, 24.64], [1.265, 8.022, 16.198], [1.925, 5.71, 22.028], [4.544, 1.362, 23.087], [3.079, 4.219, 15.149], [1.603, 0.784, 16.943], [8.266, 1.0, 23.521], [6.58, 8.468, 20.605], [10.311, 9.344, 21.669], [8.39, 4.127, 23.736], [7.209, 10.016, 18.516], [1.399, 0.902, 20.45], [6.278, 1.579, 19.797], [2.548, 7.743, 22.818], [1.543, 9.674, 22.567], [5.102, 3.173, 18.701], [6.924, 3.924, 16.117], [7.073, 5.476, 14.692], [1.124, 8.0, 20.578], [4.606, 6.342, 10.567], [1.588, 7.35, 12.529], [3.755, 8.111, 11.842], [7.634, 10.254, 16.216], [5.868, 0.202, 14.662], [6.513, 4.245, 19.899], [4.795, 2.581, 12.66], [0.073, 2.39, 16.045], [4.711, 4.649, 13.79], [8.352, 7.039, 15.684], [8.494, 6.125, 11.087], [2.6, 8.968, 14.228], [5.918, 9.631, 12.176], [3.619, 0.338, 15.526], [7.482, 1.14, 12.806]]}, "structure_after_r2SCAN": {"cell_angstrom": [10.5, 10.5, 30.0], "elements": "Si O O Si Si Si Si O O Si Si O Si O O O O O O Si O O Si O O O O Si O Si O Si O O O O O O Si O O O Si O Si O Si Si O Si O Si Si O O Si O O O O O O O Si O Si O O O O O O O O O O Hf O O O O O O Hf Hf O Hf Hf Hf Hf O Hf O O Hf Hf Hf O O O O O O Hf Hf O O O O O O O Hf O O Hf O O O O O Hf O Hf O O O O O O O Hf O Hf O Hf Hf O O O Hf O Hf Hf O O La Ca O Ca O O Ca Ca O Ca Ca O O La O", "tags": "11100111110010101000110110011010100010101011100001110010100110110111010111121121121111111211121121112122112111212211122121112212122112112111221111111111111111111", "positions_angstrom": [[5.11, 8.479, 17.313], [4.183, 4.124, 10.92], [4.785, 7.493, 18.57], [3.596, 3.694, 6.7], [5.059, 10.08, 8.52], [8.111, 2.644, 13.46], [0.668, 3.401, 12.738], [6.911, 3.706, 13.094], [0.049, 8.102, 11.044], [9.632, 9.372, 13.823], [6.963, 6.134, 8.287], [6.933, 4.547, 8.578], [2.592, 7.93, 15.332], [4.485, 0.013, 5.309], [3.715, 0.524, 12.135], [4.47, 0.942, 7.823], [2.631, 6.417, 14.74], [0.477, 1.61, 7.966], [4.698, 9.013, 7.372], [1.615, 8.083, 7.158], [1.604, 2.215, 12.101], [10.288, 5.81, 9.43], [4.222, 6.594, 6.652], [7.939, 9.451, 13.99], [8.149, 3.906, 10.73], [10.227, 4.294, 7.309], [6.672, 10.283, 8.686], [4.447, 9.615, 11.601], [1.604, 10.324, 10.884], [5.058, 1.201, 6.306], [0.481, 4.6, 11.641], [3.952, 9.093, 5.908], [9.868, 10.431, 9.755], [4.401, 7.62, 5.372], [2.312, 8.982, 5.949], [0.42, 6.954, 7.086], [9.663, 2.868, 13.07], [8.428, 6.353, 7.584], [4.297, 3.077, 9.699], [5.656, 6.439, 7.395], [7.511, 6.659, 19.218], [4.059, 3.789, 8.247], [6.777, 10.44, 13.397], [3.224, 1.871, 10.026], [7.306, 3.29, 9.552], [4.502, 2.638, 5.856], [7.608, 0.792, 7.787], [0.862, 3.185, 7.784], [8.03, 2.126, 8.658], [6.248, 5.224, 13.421], [10.068, 10.233, 15.142], [1.083, 5.077, 10.179], [9.959, 5.845, 7.825], [2.048, 3.235, 6.683], [8.105, 2.634, 15.098], [10.395, 0.1, 8.22], [6.834, 6.945, 9.65], [1.39, 3.783, 9.21], [3.802, 5.15, 6.051], [10.004, 10.204, 12.469], [4.478, 9.672, 9.955], [8.996, 0.065, 7.358], [1.332, 3.906, 14.111], [2.438, 1.137, 11.238], [0.916, 9.347, 7.959], [0.07, 9.681, 11.014], [5.834, 2.538, 9.89], [6.443, 6.19, 12.184], [6.688, 1.162, 6.471], [2.244, 6.104, 10.52], [2.917, 7.122, 7.567], [9.951, 7.813, 13.883], [4.015, 1.913, 17.946], [9.442, 0.97, 17.39], [4.725, 9.945, 17.996], [6.884, 0.499, 24.719], [1.137, 4.789, 18.43], [9.983, 4.005, 17.661], [8.814, 6.275, 23.079], [1.938, 9.503, 18.472], [3.784, 10.416, 20.526], [10.078, 4.235, 22.337], [7.264, 2.934, 17.834], [8.446, 4.738, 18.932], [2.704, 7.914, 19.479], [6.435, 6.311, 21.891], [8.421, 1.388, 19.0], [5.646, 6.358, 20.077], [0.279, 2.62, 21.36], [5.412, 6.075, 23.588], [9.208, 7.857, 20.932], [5.731, 2.572, 21.808], [2.082, 4.027, 16.81], [3.725, 9.666, 23.547], [5.732, 10.328, 19.919], [10.493, 6.23, 21.72], [7.751, 7.853, 22.372], [7.959, 5.421, 17.081], [10.076, 5.616, 19.743], [3.625, 2.514, 14.596], [6.796, 5.076, 24.562], [3.966, 8.269, 16.183], [0.516, 7.776, 22.843], [5.644, 10.118, 23.528], [2.652, 0.817, 18.9], [1.959, 6.542, 18.393], [7.558, 2.942, 22.629], [4.111, 5.002, 19.677], [5.063, 4.207, 16.747], [1.577, 3.736, 20.047], [2.136, 2.738, 22.463], [4.111, 2.632, 20.573], [2.888, 0.81, 22.291], [6.21, 8.146, 23.699], [9.349, 10.273, 19.982], [8.313, 8.532, 19.196], [9.221, 2.878, 20.032], [6.53, 0.531, 21.911], [4.77, 4.362, 22.565], [6.574, 8.404, 16.677], [3.658, 6.807, 24.09], [3.053, 4.298, 21.43], [9.289, 8.58, 17.47], [0.393, 9.757, 17.008], [8.693, 9.532, 22.99], [10.037, 1.067, 22.434], [3.917, 7.51, 21.174], [9.049, 2.662, 24.668], [1.282, 8.199, 16.231], [1.985, 5.901, 22.056], [4.605, 1.553, 23.115], [3.127, 4.384, 15.183], [1.65, 0.955, 16.967], [8.326, 1.191, 23.549], [6.63, 8.658, 20.624], [10.371, 9.54, 21.71], [8.45, 4.318, 23.764], [7.247, 10.21, 18.541], [1.463, 1.097, 20.482], [6.336, 1.775, 19.839], [2.608, 7.934, 22.846], [1.603, 9.865, 22.595], [5.141, 3.344, 18.73], [6.965, 4.069, 16.155], [7.078, 5.627, 14.733], [1.203, 8.168, 20.629], [4.634, 6.421, 10.622], [1.62, 7.438, 12.573], [3.787, 8.198, 11.894], [7.675, 10.445, 16.237], [5.884, 0.375, 14.662], [6.565, 4.422, 19.91], [4.824, 2.715, 12.697], [0.131, 2.575, 16.09], [4.723, 4.812, 13.758], [8.354, 7.204, 15.73], [8.515, 6.179, 11.079], [2.586, 9.123, 14.233], [5.953, 9.744, 12.198], [3.63, 0.483, 15.526], [7.493, 1.286, 12.806]]}, "run_times": ["melt and quench of 2 cells with the learned potential PET-MAD, 64 runs (161 atoms): 1,942 to 5,912 s each on 4 vCPUs (AMD EPYC, Intel Xeon).", "r²SCAN relaxation, 128 runs (161 atoms): 113 to 760 s each on 16 vCPUs (AMD EPYC, Intel Xeon).", "HSE06 single point, 4 runs (161 atoms): 579 to 783 s each on 16 vCPUs (AMD EPYC, Intel Xeon)."]}